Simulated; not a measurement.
{"formula": "La4N2Se3", "space_group": "C2/c", "property": "point defect", "of": {"defect": "Mn on La's site", "site": ["La", "8f", 0.1647, 0.422, 0.5741]}, "method": {"name": "HSE06 supercell at one k-point, with the atoms held where r²SCAN+rVV10 left them after a search in PBEsol, and corrected for its size", "program": "VASP 6.6.1, with our DFT code for the band gap and the permittivities, and pydefect 0.10.1 for the correction", "known_error": "Twelve levels of V to Ni in five semiconductors, none an oxide or halide, lay 0.2 eV too near the valence band on average and up to 0.75."}, "notes": ["Charges from +4 to −2 were calculated, in a supercell of 54 atoms whose images lie 10.3 Å apart. There, at one mean-value k-point, away from Γ, VASP relaxed 43 defect structures with PBEsol, and then, with r²SCAN+rVV10, the best at each charge that the defect held. A relaxation stops, often at its first step in the second functional, once it is predicted to gain under 4 meV more in the first or 8 meV in the second, and that gain is counted. One that runs out of steps may have up to 50 meV left. The size correction (after Kumagai and Oba) uses a static permittivity of 15 to 23 by axis. Of two sites it is on the one that is lowest at a charge of +4, by 1.30 eV in PBEsol. Its other charges were started only there, and on another site its levels may differ.", "Only the nearest neighbours are listed, so longer bonds may be left out.", "The remaining notes are on the crystal's structure and ground state.", "The gap in r²SCAN+rVV10 is typically 20 to 30% too narrow, by our tests."], "caution": "Some of these results are doubtful; see the notes after them.", "values": {"host_band_gap_eV": 2.39, "stable_charges": [2, 1, 0, -1], "transition_levels": [{"charges": "+2/+1", "above_valence_band_eV": 0.24, "below_conduction_band_eV": 2.15}, {"charges": "+1/0", "above_valence_band_eV": 0.55, "below_conduction_band_eV": 1.84}, {"charges": "0/-1", "above_valence_band_eV": 0.83, "below_conduction_band_eV": 1.56}]}, "structure": {"cell": {"a": 13.347, "b": 10.342, "c": 6.57, "beta": 89.96}, "sites": [["La", "8f", 0.1255, 0.1816, 0.0295], ["La", "8f", 0.1647, 0.422, 0.5741], ["N", "8f", 0.2058, 0.3745, 0.9164], ["Se", "4e", 0, 0.4031, 0.25], ["Se", "8f", 0.1162, 0.1308, 0.5356]], "relaxed_in": "r²SCAN+rVV10", "starting_structure": "a calculated one from the Materials Project"}, "ground_state": {"method": "r²SCAN+rVV10", "program": "our DFT code", "energy_above_hull_meV_per_atom": 0, "magnetic_order": "none"}, "notes_on_the_results": {"notes": ["VASP then ran HSE06 on seven of the defect's structures and on the perfect cell, with the atoms held. Those are the states that were stable in r²SCAN or might become so, with any other spin that lay lowest in PBEsol but that neither of the two could hold, and the hybrid hasn't tested any other charge. The valence-band top is the perfect cell's highest level, moved by r²SCAN's step from its k-point to the true top, and the gap of 2.4 eV is HSE06's by our DFT code.", "As the Fermi level rises through the gap, the defect's charge goes from +2 to +1, then 0, then −1. (+2/+1) lies 0.24 eV above the valence-band top and 2.15 eV below the conduction-band bottom. (+1/0) lies 0.55 eV above the valence-band top and 1.84 eV below the conduction-band bottom. (0/−1) lies 0.83 eV above the valence-band top and 1.56 eV below the conduction-band bottom.", "Counting from the valence-band top, the study from r²SCAN+rVV10's energies, in the same gap, has (+3/+2) at 0.36 eV; (+2/+1) at 0.41 eV; (+1/0) at 0.89 eV; (0/−1) at 1.11 eV.", "At a charge of +2, with two unpaired electrons and 77% of the atoms' spin on one Mn, it has 2 N at 1.69 to 1.75 Å and 2 Se at 2.45 to 2.80 Å, where La had 2 N at 2.37 to 2.41 Å and 4 Se at 3.06 to 3.09 Å (of which 2 Se are now 3.68 to 3.71 Å away), and lies 0.7 Å off the site, and one N atom has moved 1.0 Å towards the defect's site. At a charge of +1, with three unpaired electrons and 88% of the atoms' spin on one Mn, it has 2 N at 1.77 Å and 1 Se at 2.38 Å, where La had 2 N at 2.37 to 2.41 Å and 4 Se at 3.06 to 3.09 Å (of which 3 Se are now 3.41 to 3.67 Å away), and lies 0.7 Å off the site. At a charge of 0, with four unpaired electrons and 93% of the atoms' spin on one Mn, it has 2 N at 1.90 Å and 1 Se at 2.45 Å, where La had 2 N at 2.37 to 2.41 Å and 4 Se at 3.06 to 3.09 Å (of which 3 Se are now 3.37 to 3.62 Å away), and lies 0.7 Å off the site. At a charge of −1, with five unpaired electrons and 96% of the atoms' spin on one Mn, it has 2 N at 2.01 Å and 1 Se at 2.75 Å, where La had 2 N at 2.37 to 2.41 Å and 4 Se at 3.06 to 3.09 Å (of which 3 Se are now 3.31 to 3.53 Å away), and lies 0.6 Å off the site.", "Where Mn has a partly filled d or f shell, its levels are less sure, since its structures and spins come from semilocal functionals, and a hybrid too can misplace such a shell. Much of the conduction-band bottom lies on La, whose 4f levels r²SCAN+rVV10 misplaces, so the defect's levels are less sure than usual. That near the valence-band top, and at so high a charge, (+2/+1) may not lie in the gap at all, given the error of the correction for the cell's size.", "Another form of this crystal is 2 meV per atom lower, so this one may be unstable to a distortion that this supercell can't hold."]}, "run_times": {"this_property": ["Our DFT code, r²SCAN single point (18 atoms, 24 k-points): 17 s on 4 vCPUs (AMD EPYC).", "Our DFT code, r²SCAN single point (18 atoms, 90 k-points): 15 s on 16 vCPUs (AMD EPYC).", "Our DFT code, r²SCAN single point with band energies, 3 runs (18 atoms, 24 k-points): from 12 s (bands at 63 k-points) to 19 s (bands at 66 k-points) on 16 vCPUs, summing to 46 s.", "Our DFT code, r²SCAN single point with band energies (18 atoms, 24 k-points, bands at 15 k-points): 21 s on 4 vCPUs (AMD EPYC).", "Our DFT code, HSE06 single point with band energies (18 atoms, 36 k-points, bands at 5 k-points): 4.5 min on 32 vCPUs (AMD EPYC).", "Our DFT code, r²SCAN single point with band energies (18 atoms, 50 k-points, bands at 4 k-points): 31 s on 4 vCPUs (AMD EPYC).", "Our DFT code, r²SCAN DFPT Γ-point phonons, permittivity and Born charges with their ground state (18 atoms, 32 k-points, further k-points of its own for the field's response): 83 s on 16 vCPUs (AMD EPYC).", "pydefect, finite-size charge corrections, 50 runs: 2 to 3 s each on 4 vCPUs, summing to 1.9 min.", "Its runs, timed or not, include those on the perfect crystal, and the semilocal search for the defect's structures."]}}